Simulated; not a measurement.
{"formula": "CaLaMg", "space_group": "I4mm", "property": "altermagnetism and spin splitting", "method": {"name": "r²SCAN", "program": "dft", "known_error": "Its classing of a given order agreed with a second analysis for all 137 antiferromagnets in our tests, so it is as sure as the calculated order and structure."}, "caution": "The crystal's structure or ground state is in some doubt; see the notes after the results.", "structure": {"cell": {"a": 3.796, "c": 14.457}, "sites": [["Ca", "2a", 0, 0, 0], ["La", "2a", 0, 0, 0.2953], ["Mg", "2a", 0, 0, 0.6468]], "relaxed_in": "r²SCAN", "starting_structure": "a calculated one from the Alexandria database"}, "values": {"is_altermagnet": false, "largest_spin_moment_within_a_sphere_μB": 0.2}, "ground_state": {"method": "r²SCAN", "program": "dft", "energy_above_hull_meV_per_atom": 59, "magnetic_order": "antiferromagnetic", "kind_of_order_is_decided_in_this_method": false}, "notes_on_the_results": {"notes": ["In the calculated order, spins are parallel out to 7.59 Å, and opposed in all of the La–La pairs at 7.71 Å and in none at 8.49 Å. The real crystal's pattern can be another.", "It isn't an altermagnet, since a translation takes one spin's atoms to the other's, which makes the two spins' bands the same at every k-point. None of the orders that were searched is one.", "The remaining notes are on the crystal's structure and ground state.", "Another structure of this formula, one from Alexandria in space group P4/nmm, lies 33 meV per atom below the crystal.", "The magnetic order is undecided, since the lowest states are too close to rank with confidence. Only some starts reach its moments, and DFT often gives such a metal moments that the real one lacks, so this one's may not be real."]}}